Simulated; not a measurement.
{"formula": "Cs2RbYF6", "space_group": "Fm-3m", "property": "Bader charges", "method": {"name": "r²SCAN, with Bader's analysis of the density", "program": "our DFT code", "known_error": "In our tests on over 100 crystals, our DFT code's and VASP's mean charges of an element differed by 0.01 e in the median, and by about 0.3 e at most, in perchlorates, where our DFT code's match a calculation with all the electrons."}, "notes": ["A Bader charge is not an oxidation state: in a salt it's usually smaller, and in an alloy it also counts how the atoms share the space.", "Our own script averages the atoms' charges, and gives any maximum of the density on a bond between two like atoms of a non-metal or metalloid to those atoms.", "The remaining notes are on the crystal's structure and ground state.", "A real form can lie above another if it is made at high pressure or temperature. DFT can also misrank two forms, as r²SCAN puts rutile above anatase, and hcp Co above bcc.", "The gap of a halide in r²SCAN is typically 25 to 35% too narrow, by our tests."], "caution": "The crystal's structure or ground state is in some doubt; see the notes after the results.", "values": {"mean_charges_e": {"Cs": 0.93, "Rb": 0.9, "Y": 2.35, "F": -0.85}, "mean_basin_volumes_Å3": {"Cs": 39.0, "Rb": 24.0, "Y": 12.1, "F": 18.5}}, "structure": {"cell": {"a": 9.652}, "sites": [["Cs", "8c", 0.25, 0.25, 0.25], ["Rb", "4a", 0, 0, 0], ["Y", "4b", 0.5, 0.5, 0.5], ["F", "24e", 0.2758, 0, 0]], "relaxed_in": "r²SCAN", "starting_structure": "a measured one from the Crystallography Open Database"}, "ground_state": {"method": "r²SCAN", "program": "our DFT code", "energy_above_hull_meV_per_atom": 11, "magnetic_order": "none"}, "notes_on_the_results": {"notes": ["The remaining notes are on the crystal's structure and ground state.", "The crystal lies 11 meV per atom above another structure of this formula, one from Alexandria in space group P-1."]}, "run_times": {"this_property": ["Our DFT code, r²SCAN single point with Bader charges (10 atoms, 6×6×6 k-mesh): 5 s on 4 vCPUs (AMD EPYC)."]}}